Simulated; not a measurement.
{"formula": "BaCaAu2Zn2", "space_group": "P-3m1", "property": "relaxed structure and formation energy", "method": {"name": "r²SCAN", "program": "our DFT code", "known_error": "On alloys and other crystals with few anions or none in our tests, it missed measured formation enthalpies by 0.05 eV per atom and volumes by 1.5% on average. Its competing phases and elements may have used any of our builds. Put on one zero, their energies agreed within 0.13 meV per atom in nine of ten, but about one magnetic run in fifty ended in another state."}, "notes": ["A learned potential took the relaxation's first steps, and DFT finished it. No distortion of lower symmetry was looked for, except any that an order of spins or orbitals brings, so the crystal may be unstable against one.", "The values with spin–orbit coupling rest on a further run, with no atom moved. All the others leave it out. In our tests on six compounds, our DFT code and VASP differed by 0.01 eV per atom on average in the coupling's effect on the formation energy.", "The hull is built from a list of measured and predicted phases of these elements, in the same method. Most of those were relaxed by a learned potential and then loosely by DFT, which in a few left the potential's cell as it was.", "In our tests the cohesive energies of 22 transition metals missed by 0.4 eV per atom on average, and a compound carries its elements' errors in proportion.", "The states at the Fermi level are averaged over about 0.1 eV.", "The formation energy is relative to bcc Ba, fcc Ca, fcc Au and hcp Zn.", "Our list of phases has no other structure of this formula, so none was compared."], "values": {"formation_energy_eV_per_atom": -0.624, "energy_above_hull_meV_per_atom": 1, "cohesive_energy_eV_per_atom": 2.94, "band_gap_eV": 0.0, "states_at_fermi_level_per_eV_per_atom": 0.58, "unenhanced_sommerfeld_coefficient_mJ_per_K2_per_mol_of_atoms": 1.37, "density_g_per_cm3": 7.89, "volume_Å3_per_atom": 24.63, "magnetic_order": "none", "formation_energy_with_spin_orbit_eV_per_atom": -0.636, "band_gap_with_spin_orbit_eV": 0.0, "states_at_fermi_level_with_spin_orbit_per_eV_per_atom": 0.54, "dimensions_of_bonding": 3, "is_polar": false, "nearest_neighbours_Å": {"Au–Zn": 2.65, "Ca–Zn": 3.12, "Ba–Au": 3.57}, "neighbours": {"Ba": "6 Au at 3.57 Å and 6 Zn at 3.58 Å", "Ca": "6 Zn at 3.12 Å and 6 Au at 3.13 Å", "Au": "4 Zn (3 at 2.65 and 1 at 3.31 Å), 3 Ca at 3.13 Å and 3 Ba at 3.57 Å", "Zn": "4 Au (3 at 2.65 and 1 at 3.31 Å), 3 Ca at 3.12 Å and 3 Ba at 3.58 Å"}, "lowest_mixture_of_other_formulas": [{"formula": "CaAuZn", "space_group": "Pnma", "share_of_atoms": 0.5, "formation_energy_eV_per_atom": -0.66, "structure_is_by_analogy": true}, {"formula": "Ba3Au4Zn2", "space_group": "C2/m", "share_of_atoms": 0.214, "formation_energy_eV_per_atom": -0.676, "structure_is_from": "Alexandria"}, {"formula": "BaAu", "space_group": "Pnma", "share_of_atoms": 0.143, "formation_energy_eV_per_atom": -0.789, "structure_is_from": "the Materials Project"}, {"formula": "BaZn5", "space_group": "Cmcm", "share_of_atoms": 0.143, "formation_energy_eV_per_atom": -0.26, "structure_is_from": "the Materials Project"}], "energy_above_that_mixture_meV_per_atom": 1}, "structure": {"cell": {"a": 4.59, "c": 8.099}, "sites": [["Ba", "1a", 0, 0, 0], ["Ca", "1b", 0, 0, 0.5], ["Au", "2d", "1/3", "2/3", 0.2946], ["Zn", "2d", "1/3", "2/3", 0.7033]], "relaxed_in": "r²SCAN", "before_relaxation": {"source": "a calculated one from the Alexandria database", "space_group": "P-3m1", "cell": {"a": 4.702, "c": 7.921}, "sites": [["Ba", "1a", 0, 0, 0], ["Ca", "1b", 0, 0, 0.5], ["Au", "2d", "1/3", "2/3", 0.2998], ["Zn", "2d", "1/3", "2/3", 0.6976]]}}, "notes_on_the_results": {"notes": ["No lower state came from starting with parallel spins."]}, "run_times": {"relaxation_and_ground_state": ["The learned potential PET-MAD, first guess at the structure, which DFT may not use (6 atoms): 12 s on 4 vCPUs (AMD EPYC).", "Our DFT code, r²SCAN single point, 5 runs (6 atoms): from 7 s (243 k-points, light settings) to 14 s (726 k-points) on 4 vCPUs (AMD EPYC), summing to 53 s.", "Our DFT code, r²SCAN relaxation (6 atoms, 320 k-points, 6 steps): 19 s on 4 vCPUs (AMD EPYC).", "Our DFT code, r²SCAN relaxation (6 atoms, 726 k-points, 5 steps): 13 s on 16 vCPUs (AMD EPYC).", "Our DFT code, r²SCAN single point with band energies (6 atoms, 375 k-points, bands at 178 k-points): 26 s on 4 vCPUs (AMD EPYC).", "Our DFT code, r²SCAN single point with density of states (6 atoms, 196 k-points, 1,568-point k-mesh for the density of states): 14 s on 4 vCPUs (AMD EPYC).", "Our DFT code, r²SCAN+SOC single point with density of states (6 atoms, 196 k-points, 1,568-point k-mesh for the density of states): 20 s on 16 vCPUs (AMD EPYC).", "Together these used 17 vCPU-minutes."]}}